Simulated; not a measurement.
{"material": "AlN with La on 8.33% of the cation sites, as a (0001) film at -2% biaxial strain", "wanted": "its permittivity, stiffness and piezoelectric constants", "series": ["AlN with 4 X on cation sites, in a cell of 48 formula units, as a film at -2% strain: the element X changes", "AlN with 4 La on cation sites, in a cell of 48 formula units, as a film: the strain changes", "Wurtzites with 4 La on cation sites, in a cell of 48 formula units, as a film at -2% strain: the host changes", "AlN with n La on cation sites, in a cell of 48 formula units, as a film at -2% strain: the number n changes"], "method": "Plane-wave PAW DFT in our DFT code, at 0 K, in a neutral periodic cell of 48 formula units, Al44La4N48, with a smooth cutoff centred at 570 eV (510 in HSE06). Structures were searched with the learned potential PET-MAD, and relaxed on the forces of r²SCAN+rVV10. The cations are in one fixed quasi-random arrangement. The film is a bulk cell with no surfaces, whose plane is held at this strain from the same composition's stress-free wurtzite phase (positive is tensile). Its height is free. Values in r²SCAN, PBEsol and LDA are each relaxed again in that functional, on its own lattice. Gaps are between the last filled and the first empty level on four k-points that include Γ, after a search for lower electronic states, and HSE06's are on the r²SCAN+rVV10 structures. Optical permittivities and Born charges are by perturbation theory, on k-points that our DFT code refines. The ions' harmonic response, the stiffness and the Berry phases are by finite differences on the k-point (¼, ¼, ¼).", "definitions": "Permittivities are relative and at fixed strain, stiffnesses are at fixed field, and piezoelectric constants are the proper ones. All are those of one domain, with no part from moving walls, hopping defects or a change of phase. Axis 3 is c, from a cation to the anion that it bonds along c, and the tensors are averaged about it. d33f = e33/C33 and e31f = e31 − e33·C13/C33 are a clamped film's, kt² = e33²/(e33² + ε₀·ε33·C33), and the sound speed is the longitudinal one at open circuit. Stiffnesses are the slopes of the stress in the strained state, and C13 is that of σ3. The effective polar frequency is that at which one vibration with all the Born charges' strength would give the ions' part of the permittivity. The shifts are means along axis 3, for a field or a strain along it, and linearity is tested only there. Coordinations are Hoppe's effective ones.", "known_errors": ["Mean errors of r²SCAN+rVV10 against measurements at room temperature, with marks that were set beforehand: undoped wurtzites' stiffness, 5% on 15 values (mark 10%); undoped wurtzites' piezoelectric constants, 17% on 6 values (mark 20%); undoped wurtzites' static permittivity, 8% on 5 values (mark 15%); AlScN's stiffness, 5% on 14 values (mark 10%) and 8% on 6 changes with doping (mark 50%); AlScN's piezoelectric constants e, 10% on 11 values (mark 20%) and 22% on 2 changes with doping (mark 50%); AlScN's piezoelectric constants d, 13% on 7 values (mark 30%); d33 in wurtzite alloys other than AlScN, 57% on 4 values (mark 30%), which misses; their gain in d33, 37% on 6 changes with doping (mark 50%); AlN alloys' coupling, 36% on 7 values (mark 30%) and 65% on 2 changes with doping (mark 50%), which misses; AlN alloys' sound speed, 6% on 5 values (mark 7%) and 20% on 3 changes with doping (mark 50%); AlN alloys' static permittivity, 19% on 8 values (mark 20%); wurtzites' optical permittivity, 12% on 11 values (mark 10%) and 37% on 5 changes with doping (mark 50%), which misses.", "For AlN and its alloys alone, the sizes were off by these amounts: static permittivity −35 to +15% (9 values); constants e −13 to +24% (14 values); constants d −22 to +28% (9 values); coupling −4 to +94% (7 values); stiffness −16 to +14% (19 values); optical permittivity −6 to −3% (3 values).", "Most alloys' measured values are films' or resonators', and laboratories differ by up to about half, so that error may not all be the method's. Strained films, GaN's piezoelectric constants and hosts other than AlN, GaN and ZnO weren't checked against measurements.", "Against denser k-meshes, in three alloys, the semilocal permittivities, stiffnesses and e33 moved by 0.2% at most, and the shears' e by under 2%.", "In 8 polar cells VASP, along our DFT code's patterns of shifts, differed on average by 12.6% in the ions' part of ε33, 1.2% in e33 and 0.3% in C33.", "In 12 nitride alloys, the standard deviation between two or three quasi-random arrangements was 0 to 8% in e33, 1 to 12% in d33f and 0 to 5% in ε33."], "phases": {"wurtzite": {"static_permittivity_33": {"r²SCAN+rVV10": 11.02, "r²SCAN": 11.05, "PBEsol": 11.78, "LDA": 11.54}, "static_permittivity_11": {"r²SCAN+rVV10": 9.17, "r²SCAN": 9.17, "PBEsol": 9.81, "LDA": 9.64}, "optical_permittivity_33": {"r²SCAN+rVV10": 4.85, "r²SCAN": 4.83, "PBEsol": 5.31, "LDA": 5.22}, "optical_permittivity_11": {"r²SCAN+rVV10": 4.65, "r²SCAN": 4.63, "PBEsol": 5.08, "LDA": 5.0}, "e33_C_per_m2": {"r²SCAN+rVV10": 1.16, "r²SCAN": 1.11, "PBEsol": 1.25, "LDA": 1.32}, "e31_C_per_m2": {"r²SCAN+rVV10": -0.68, "r²SCAN": -0.66, "PBEsol": -0.71, "LDA": -0.73}, "e15_C_per_m2": {"r²SCAN+rVV10": -0.59, "r²SCAN": -0.57, "PBEsol": -0.62, "LDA": -0.65}, "d33f_pm_per_V": {"r²SCAN+rVV10": 3.07, "r²SCAN": 2.96, "PBEsol": 3.56, "LDA": 3.58}, "e31f_C_per_m2": {"r²SCAN+rVV10": -1.03, "r²SCAN": -1.0, "PBEsol": -1.11, "LDA": -1.16}, "thickness_coupling_kt2_percent": {"r²SCAN+rVV10": 3.5, "r²SCAN": 3.3, "PBEsol": 4.1, "LDA": 4.4}, "C33_GPa": {"r²SCAN+rVV10": 378, "r²SCAN": 377, "PBEsol": 351, "LDA": 368}, "C11_GPa": {"r²SCAN+rVV10": 365, "r²SCAN": 364, "PBEsol": 337, "LDA": 352}, "C12_GPa": {"r²SCAN+rVV10": 163, "r²SCAN": 160, "PBEsol": 157, "LDA": 166}, "C13_GPa": {"r²SCAN+rVV10": 115, "r²SCAN": 112, "PBEsol": 114, "LDA": 120}, "C44_GPa": {"r²SCAN+rVV10": 90, "r²SCAN": 91, "PBEsol": 81, "LDA": 83}, "sound_speed_along_c_km_per_s": {"r²SCAN+rVV10": 10.07, "r²SCAN": 10.05, "PBEsol": 9.76, "LDA": 9.89}, "gap_eV": {"r²SCAN+rVV10": 3.43, "r²SCAN": 3.46, "PBEsol": 2.8, "LDA": 2.93, "HSE06": 4.29}, "lattice_constants_A": {"r²SCAN+rVV10": [3.116, 5.139], "r²SCAN": [3.12, 5.145], "PBEsol": [3.123, 5.147], "LDA": [3.098, 5.107]}, "what_explains_them_in_r²SCAN+rVV10": {"c_over_a": 1.649, "mean_u": 0.3769, "least_and_most_buckling_of_a_column_A": [0.4, 0.73], "volume_per_cation_site_A3": 21.6, "density_g_per_cm3": 3.867, "by_element": {"Al": {"coordination": 4.0, "bond_A": 1.886, "bader_charge_e": 2.49, "born_charge_11_33_e": [2.57, 2.71], "shift_against_N_pm_per_MV_per_cm": 0.25, "shift_against_N_pm_per_percent_of_strain": 0.69}, "La": {"coordination": 4.0, "bond_A": 2.29, "bader_charge_e": 1.79, "born_charge_11_33_e": [3.84, 3.93], "shift_against_N_pm_per_MV_per_cm": 0.3, "shift_against_N_pm_per_percent_of_strain": 2.31}, "N": {"coordination": 3.7, "bond_A": 1.89, "bader_charge_e": -2.44, "born_charge_11_33_e": [-2.67, -2.81]}}, "mean_stress_in_the_plane_GPa": -8.7, "effective_polar_frequency_11_33_per_cm": [614, 553], "ions'_part_of_the_permittivity_33": {"linear": 6.17, "between fields of ±1 MV/cm": 6.17}, "with_the_ions_clamped": {"e33_C_per_m2": -0.64, "C33_GPa": 463}, "ions'_part_of_e33_C_per_m2": {"linear": 1.8, "between strains of ±0.5%": 1.8}}}}, "changes": {"from": "AlN with La on 8.33% of the cation sites, as a (0001) film at 0% biaxial strain", "the wurtzite phase's static permittivity along c": {"r²SCAN+rVV10": -0.31, "r²SCAN": -0.3, "PBEsol": -0.33, "LDA": -0.31, "methods_agree_on_the_sign": "yes"}, "the wurtzite phase's e33, in C/m²": {"r²SCAN+rVV10": -0.34, "r²SCAN": -0.34, "PBEsol": -0.36, "LDA": -0.36, "methods_agree_on_the_sign": "yes"}, "the wurtzite phase's d33 with its plane clamped, in pm/V": {"r²SCAN+rVV10": -1.39, "r²SCAN": -1.36, "PBEsol": -1.63, "LDA": -1.57, "methods_agree_on_the_sign": "yes"}, "the wurtzite phase's thickness coupling kt², in %": {"r²SCAN+rVV10": -2.8, "r²SCAN": -2.6, "PBEsol": -3.1, "LDA": -3.2, "methods_agree_on_the_sign": "yes"}, "the wurtzite phase's C33, in GPa": {"r²SCAN+rVV10": 41, "r²SCAN": 41, "PBEsol": 41, "LDA": 43, "methods_agree_on_the_sign": "yes"}}, "r²SCAN+rVV10_structure_of_the_wurtzite_phase": {"cell_A": [[9.348, 0.0, 0.0], [0.0, 10.794, 0.0], [0.0, 0.0, 10.278]], "fractional_positions": {"Al": "0.9972 0.0035 0.9998; 0.1634 0.2514 0.9989; 0.0025 0.1681 0.2486; 0.1567 0.4162 0.2444; 0.9923 0.9980 0.4975; 0.1564 0.2531 0.4959; 0.9991 0.1668 0.7473; 0.1582 0.4182 0.7596; 0.9959 0.5016 0.9999; 0.1622 0.7503 0.0028; 0.0036 0.6688 0.2474; 0.1592 0.9172 0.2419; 0.9908 0.4979 0.4998; 0.1567 0.7553 0.4964; 0.0031 0.6643 0.7497; 0.1579 0.9143 0.7610; 0.3313 0.0009 0.9978; 0.5007 0.2450 0.0124; 0.3281 0.1746 0.2437; 0.5095 0.4071 0.2385; 0.5108 0.2441 0.4848; 0.3285 0.1585 0.7564; 0.3271 0.5052 0.0142; 0.4957 0.7530 0.9930; 0.3268 0.6816 0.2468; 0.5002 0.9228 0.2378; 0.5061 0.7554 0.5123; 0.3239 0.6750 0.7589; 0.5017 0.9159 0.7618; 0.6697 0.0020 0.9976; 0.8329 0.2499 0.9973; 0.6731 0.1619 0.2480; 0.8387 0.4092 0.2507; 0.6778 0.9928 0.4947; 0.8335 0.2471 0.4970; 0.6670 0.1537 0.7416; 0.8409 0.4143 0.7503; 0.6717 0.4990 0.0061; 0.8389 0.7543 0.9917; 0.8424 0.9223 0.2458; 0.6821 0.4949 0.5076; 0.8386 0.7501 0.5130; 0.6725 0.6695 0.7458; 0.8369 0.9175 0.7500", "La": "0.3380 0.0013 0.5007; 0.5007 0.4009 0.7639; 0.3337 0.4991 0.4887; 0.6653 0.6759 0.2605", "N": "0.0011 0.0082 0.1833; 0.1631 0.2530 0.1815; 0.9977 0.1618 0.4375; 0.1302 0.4061 0.4229; 0.0007 0.0018 0.6863; 0.1681 0.2513 0.6881; 0.9993 0.1681 0.9335; 0.1634 0.4178 0.9462; 0.9954 0.5035 0.1846; 0.1624 0.7513 0.1852; 0.9959 0.6625 0.4380; 0.1363 0.9096 0.4227; 0.0005 0.4984 0.6871; 0.1619 0.7552 0.6859; 0.0015 0.6650 0.9341; 0.1607 0.9163 0.9465; 0.3284 0.0062 0.1925; 0.5039 0.2388 0.1920; 0.3291 0.2035 0.4221; 0.5398 0.4045 0.4266; 0.3276 0.9915 0.7275; 0.4943 0.2070 0.6643; 0.3336 0.1718 0.9419; 0.4950 0.4170 0.9856; 0.3319 0.5049 0.2072; 0.4724 0.7670 0.1688; 0.3354 0.7066 0.4300; 0.5354 0.9012 0.4181; 0.3086 0.5139 0.7126; 0.4957 0.7517 0.6988; 0.3282 0.6691 0.9430; 0.5034 0.9209 0.9433; 0.6726 0.9993 0.1820; 0.8370 0.2459 0.1853; 0.6749 0.1563 0.4330; 0.8356 0.4116 0.4370; 0.6684 0.9890 0.6842; 0.8299 0.2476 0.6856; 0.6638 0.1693 0.9321; 0.8331 0.4149 0.9354; 0.6773 0.4787 0.1827; 0.8624 0.7666 0.1718; 0.6692 0.6640 0.4849; 0.8364 0.9091 0.4351; 0.6914 0.5064 0.6885; 0.8417 0.7534 0.6966; 0.6670 0.6666 0.9412; 0.8339 0.9214 0.9335"}}, "run_times": ["one phase's search with PET-MAD, and its r²SCAN+rVV10 relaxations in our DFT code (96 atoms): 164 s on 4 vCPUs (AMD EPYC).", "one phase's search with PET-MAD, and its r²SCAN+rVV10 relaxations in our DFT code (96 atoms): 126 s on 8 vCPUs (AMD EPYC).", "one phase's r²SCAN+rVV10 relaxations in our DFT code as a clamped film, with starts and steps from PET-MAD (96 atoms): 307 s on 8 vCPUs (Intel Xeon).", "r²SCAN+rVV10 relaxations and responses to fields and strains, for 1 phase, in our DFT code (96 atoms): 1,494 s on 16 vCPUs (Intel Xeon).", "the phases relaxed again in r²SCAN, in our DFT code, with steps from PET-MAD (96 atoms): 91 s on 8 vCPUs (Intel Xeon).", "r²SCAN relaxations and responses to fields and strains, for 1 phase, in our DFT code (96 atoms): 505 s on 16 vCPUs (Intel Xeon).", "the phases relaxed again in PBEsol, in our DFT code, with steps from PET-MAD (96 atoms): 72 s on 8 vCPUs (Intel Xeon).", "PBEsol relaxations and responses to fields and strains, for 1 phase, in our DFT code (96 atoms): 328 s on 16 vCPUs (AMD EPYC).", "the phases relaxed again in LDA, in our DFT code, with steps from PET-MAD (96 atoms): 87 s on 8 vCPUs (Intel Xeon).", "LDA relaxations and responses to fields and strains, for 1 phase, in our DFT code (96 atoms): 252 s on 16 vCPUs (AMD EPYC).", "HSE06 single points in our DFT code, with a search for lower electronic states (96 atoms): 257 s on 16 vCPUs (AMD EPYC 9755)."]}